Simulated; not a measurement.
{"formula": "PrPm2N3", "space_group": "P-3m1", "property": "band gap", "method": {"name": "HSE06, without phonons or spin–orbit coupling", "program": "our DFT code", "known_error": "In our tests on six semiconductors with 4f electrons in the core, HSE06's gap was narrower than the measured one, mostly an edge of absorption, by 0.35 eV on average and by up to 0.6."}, "notes": ["Real 4f levels can lie within the gap, and absorb light below it.", "The remaining notes are on the crystal's structure and ground state.", "Pr and Pm are calculated as trivalent, with their 4f electrons held in the core, so those moments and levels are left out. Their PAW files are pslibrary's, regenerated with an added f projector that was set by agreement with VASP."], "structure": {"cell": {"a": 3.634, "c": 8.904}, "sites": [["Pr", "1a", 0, 0, 0], ["Pm", "2d", "1/3", "2/3", 0.3353], ["N", "1b", 0, 0, 0.5], ["N", "2d", "1/3", "2/3", 0.829]], "relaxed_in": "r²SCAN", "starting_structure": "a calculated one from the Open Quantum Materials Database"}, "values": {"band_gap_eV": 0.58, "gap_type": "indirect", "valence_top_at": "Γ", "conduction_bottom_at": "M", "least_direct_gap_eV": 0.73, "least_direct_gap_at": "M"}, "ground_state": {"method": "r²SCAN", "program": "our DFT code", "energy_above_hull_meV_per_atom": 3, "band_gap_eV": 0.13, "magnetic_order_without_4f_moments": "none"}, "run_times": {"this_property": ["Our DFT code, HSE06 single point with band energies, 2 runs (6 atoms, 144 k-points): 37 s (bands at 1 k-point) and 83 s (bands at 6 k-points) on 16 vCPUs (Intel Xeon)."]}}